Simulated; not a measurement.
{"formula": "K2TlLaCl6", "space_group": "P2_1/c", "property": "relaxed structure and formation energy", "method": {"name": "r²SCAN+rVV10", "program": "our DFT code"}, "notes": ["A learned potential took the relaxation's first steps, and DFT finished it. No distortion of lower symmetry was looked for, except any that an order of spins or orbitals brings, so the crystal may be unstable against one.", "The values with spin–orbit coupling rest on a further run, with no atom moved. All the others leave it out. In our tests on six compounds, our DFT code and VASP differed by 0.01 eV per atom on average in the coupling's effect on the formation energy.", "The hull is built from a list of measured and predicted phases of these elements, in the same method. Most of those were relaxed by a learned potential and then loosely by DFT, which in a few left the potential's cell as it was.", "Without spin–orbit coupling, which lowers free atoms of Tl, Pb, Bi and Po, the cohesive energy is too high.", "A label such as Cl1 counts that element's sites, in the structure's order.", "Our list of phases has no other structure of this formula, so none was compared.", "Without spin–orbit coupling, the gap in r²SCAN+rVV10 of a halide of Tl or Pb is typically about 10% too narrow.", "With spin–orbit coupling a gap in r²SCAN+rVV10 is usually too narrow, so it needn't be nearer the real one than the gap without."], "values": {"formation_energy_eV_per_atom": -2.269, "energy_above_hull_meV_per_atom": 68, "cohesive_energy_eV_per_atom": 3.9, "band_gap_eV": 4.47, "gap_is_direct": false, "least_direct_gap_eV": 4.48, "density_g_per_cm3": 3.29, "volume_Å3_per_atom": 31.97, "magnetic_order": "none", "formation_energy_with_spin_orbit_eV_per_atom": -2.252, "band_gap_with_spin_orbit_eV": 4.31, "least_direct_gap_with_spin_orbit_eV": 4.31, "dimensions_of_bonding": 3, "is_polar": false, "nearest_neighbours_Å": {"La–Cl": 2.78, "Tl–Cl": 3.09, "K–Cl": 3.11}, "neighbours": {"K": "7 Cl at 3.11 to 3.50 Å", "Tl": "6 Cl (2 at 3.09 and 4 at 3.16 Å) [TlCl₆ octahedron, angles 78 to 102°]", "La": "6 Cl (4 at 2.78 and 2 at 2.80 Å) [LaCl₆ octahedron]", "Cl1": "1 La at 2.78 Å, 1 Tl at 3.09 Å and 3 K (1 at 3.12, 1 at 3.44 and 1 at 3.50 Å)", "Cl2": "1 La at 2.80 Å, 2 K at 3.16 and 3.28 Å and 1 Tl at 3.16 Å", "Cl3": "1 La at 2.78 Å, 2 K at 3.11 and 3.12 Å and 1 Tl at 3.16 Å"}, "lowest_mixture_of_other_formulas": [{"formula": "K2LaCl5", "space_group": "Pnma", "share_of_atoms": 0.8, "formation_energy_eV_per_atom": -2.618, "structure_is_from": "the Materials Project"}, {"formula": "TlCl", "space_group": "Pm-3m", "share_of_atoms": 0.2, "formation_energy_eV_per_atom": -1.214, "structure_is_from": "the Materials Project"}], "energy_above_that_mixture_meV_per_atom": 68}, "structure": {"cell": {"a": 7.435, "b": 8.148, "c": 12.391, "beta": 121.61}, "sites": [["K", "4e", 0.2, 0.0869, 0.7375], ["Tl", "2a", 0, 0, 0], ["La", "2d", 0.5, 0, 0.5], ["Cl", "4e", 0.1363, 0.1698, 0.4422], ["Cl", "4e", 0.2511, 0.7167, 0.4105], ["Cl", "4e", 0.4201, 0.0779, 0.26]], "relaxed_in": "r²SCAN+rVV10", "before_relaxation": {"source": "a calculated one from the Alexandria database", "space_group": "P2_1/c", "cell": {"a": 7.662, "b": 8.175, "c": 13.307, "beta": 123.55}, "sites": [["K", "4e", 0.2124, 0.0752, 0.742], ["Tl", "2a", 0, 0, 0], ["La", "2d", 0.5, 0, 0.5], ["Cl", "4e", 0.1433, 0.1776, 0.4367], ["Cl", "4e", 0.2484, 0.7186, 0.4156], ["Cl", "4e", 0.4117, 0.0687, 0.2698]]}}, "notes_on_the_results": {"notes": ["Through its 6 Cl, Tl shares corners with 6 La. Through its 6 Cl, La shares corners with 6 Tl. That count leaves out K.", "The formation energy is relative to bcc K, hcp Tl, double hcp La and Cl₂ molecules.", "No moments survive from a start with parallel spins.", "The band gap is indirect, from the zone-boundary point k = (0.5, 0, 0) to the zone-boundary point k = (0.5, 0.5, −0.5). The least direct gap lies at a point near k = (0.4, 0, −0.18). Here k is in the reciprocal axes of the conventional cell."], "on_the_method": {"known_error": "On compounds with a large volume per atom in our tests, it missed measured formation enthalpies by 0.06 eV per atom and volumes by 1.7% on average. Its competing phases and elements may have used any of our builds. Put on one zero, their energies agreed within 0.13 meV per atom in nine of ten, but about one magnetic run in fifty ended in another state."}}, "run_times": {"relaxation_and_ground_state": ["The learned potential PET-MAD, first guess at the structure, which DFT may not use (20 atoms): 17 s on 4 vCPUs (Intel Xeon).", "Our DFT code, r²SCAN+rVV10 single point (20 atoms, 18 k-points, spin-polarised): 8 s on 16 vCPUs (AMD EPYC).", "Our DFT code, r²SCAN+rVV10 single point (20 atoms, 12 k-points): 7 s on 4 vCPUs (AMD EPYC).", "Our DFT code, r²SCAN+rVV10 relaxation, 2 runs (20 atoms): 7 s (18 k-points, 6 steps) and 8 s (60 k-points, 2 steps) on 16 vCPUs (AMD EPYC).", "Our DFT code, r²SCAN+rVV10 single point with band energies, 3 runs (20 atoms, 18 k-points): from 4 s (bands at 15 k-points) to 22 s (bands at 70 k-points) on 16 vCPUs, summing to 36 s.", "Our DFT code, r²SCAN+rVV10+SOC single point with band energies, 2 runs (20 atoms, 12 k-points): 19 s (bands at 13 k-points) and 33 s (with a search for the band edges over many further k-points) on 16 vCPUs (Intel Xeon).", "Together these used 31 vCPU-minutes."]}}